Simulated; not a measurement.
{"formula": "ZrTiCo2", "space_group": "P4/mmm", "property": "optical response and colour of a metal", "method": {"name": "r²SCAN", "program": "dft", "known_error": "In our tests on 21 metals, its reflectance near 633 nm missed the measured one by 4 percentage points in the median, but by 19 to 28 in copper, TiN and AuAl₂, and in an earlier test by 38 in VN."}, "notes": ["The spectrum is that of independent particles, without local fields or spin–orbit coupling. The free electrons' damping isn't calculated, but taken as 0.1 eV. The transitions between bands are smeared by 0.1 eV, and their lifetimes, which would smooth peaks and dips, are left out.", "A reflectance is a flat surface's at normal incidence, and the colour is that of its mirror reflection in daylight. They and ε are means over polarisations. The film is free-standing and has that mean ε, and the sunlight is AM1.5G. The sphere is far smaller than the wavelength, and a value for a range is a mean over photon energy.", "These are the figures of the magnetic order that is given, and can change much with that order. The plasma energy and colour can be far off if the moments are false.", "The lowest plasmon is taken as the first energy at which ε₁ rises through zero with an ε₂ under 2, or under 5 if that zero is sharp. The strongest peak of energy loss can lie far higher. Over 8 eV ε₁ often grazes zero, so the plasmon can be many eV wide, and another zero could have counted. Its energy hasn't been tested against measurement.", "The remaining notes are on the crystal's structure and ground state.", "r²SCAN puts the magnetic metals Cr, Fe and Co too low in energy beside many of their compounds, so one that has been made can seem unstable, most of all where that element is among its competing phases.", "r²SCAN can give a metal moments that are too large, or that the real one lacks, and can choose the wrong order."], "structure": {"cell": {"a": 3.083, "c": 6.27}, "sites": [["Zr", "1a", 0, 0, 0], ["Ti", "1b", 0, 0, 0.5], ["Co", "2h", 0.5, 0.5, 0.2723]], "relaxed_in": "r²SCAN", "starting_structure": "a calculated one from the Alexandria database"}, "values": {"unscreened_plasma_energy_of_free_electrons_eV": 4.57, "least_unscreened_plasma_energy_over_polarisations_eV": 4.17, "polarisation_of_plasmon_and_onset": "across c", "lowest_plasmon_eV": 15.27, "interband_onset_eV": null, "reflectance_percent": {"450 nm": 52, "550 nm": 48, "633 nm": 49, "650 nm": 48}, "permittivity_at_633_nm": {"ε1": 9.8, "ε2": 20}, "interband_ε2": {"0.5 eV": 35, "0.75 eV": 28, "1 eV": 15, "1.25 eV": 11, "1.5 eV": 16, "2 eV": 19, "3 eV": 23, "5 eV": 9.3}, "colour_CIELAB": {"L*": 75, "a*": 1, "b*": -3, "C*": 4}, "sunlight_absorbed_by_an_opaque_piece_percent": 47, "daylight_through_a_10_nm_film_percent": 22, "width_of_hyperbolic_range_eV": 0.0, "absorption_of_a_small_sphere_in_water_um2_per_um3": {"400 to 700 nm": 9.4, "700 to 1350 nm": 6.5}, "mean_interband_ε2_from_800_to_2500_nm": 20}, "ground_state": {"method": "r²SCAN", "program": "dft", "energy_above_hull_meV_per_atom": 33, "magnetic_order": "ferromagnetic"}, "notes_on_the_results": {"notes": ["The free electrons' plasma energy is 4.57 eV (4.8 across c and 4.2 along c). The plasmon is given for light polarised across c, where the crystal conducts best. That polarisation's ε₁ first rises through zero at 1.17 eV, but with an ε₂ of 11 that is too damped to count as a plasmon. The lowest zero that is sharp, or has little loss, is the plasmon at 15.27 eV.", "Up to 8 eV, the mean ε₂ of the transitions between bands has a local peak of 23 at 3.0 eV. For light polarised across c, the ε₂ of the transitions between bands is already over 1 at 0.3 eV, the lowest energy that is looked at, so no onset is given. A clear window, in which it stays under 1 just above the plasmon, is looked for only where the plasmon lies under 5 eV.", "At 633 nm, depending on the polarisation, it reflects 50% across c and 47% along c, a contrast of 3 points.", "Between 0.5 and 5 eV, a small sphere of it in water absorbs with its most prominent peak at 1.15 eV, where its cross-section for each volume is 9.8 μm² per μm³ and ε is −1.1 + 12i for the polarisation that absorbs most. By 5 eV that cross-section has risen further, to 56. The sphere's plasmon needs ε₁ near −3.5 and a small ε₂.", "From 3.24 eV to 3.50 eV, ε₁ is negative for one polarisation and positive for another. But to count as hyperbolic it has to be larger in size than ε₂ in both, and no such range is 0.05 eV wide. Within that stretch it comes nearest at 3.35 eV, where ε is −0.71 + 20i across c and 0.68 + 21i along c."]}, "run_times": {"this_property": ["r²SCAN single point with independent-particle optics (4 atoms, 3,600 k-points, 1,800-point k-mesh for the optics, 71 bands, k·p interpolation between the k-points, spin-polarised): 75 s on 4 vCPUs (AMD EPYC)."]}}